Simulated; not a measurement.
{"formula": "CuNb3O8", "space_group": "P2_1/c", "property": "point defect", "of": {"defect": "F on O's site", "site": ["O", "4e", 0.1475, 0.0734, 0.4527]}, "method": {"name": "r²SCAN supercell at one k-point, searched from several starting structures in PBEsol, relaxed in VASP, given its energies by single points in our DFT code, corrected for its size, and set against HSE06's band edges", "program": "VASP 6.6.1 for the supercells' structures, with our DFT code for their energies, our DFT code for the band edges and the permittivity, and pydefect 0.10.1 for the correction", "known_error": "Twenty donors' levels were 0.15 eV from measured ones on average, but the seven deeper than 0.1 eV were 0.4 off and the worst 1.4; formation energies were 0.5 eV off for Schottky and Frenkel pairs, nearly all in halides, and a like calculation of neutral oxygen vacancies was 0.8 eV off. All those tests but the oxygen vacancies' had VASP's energies for the supercells, and not our DFT code's. The cells weren't relaxed again in our DFT code, which would usually change the energies only slightly."}, "notes": ["F₂ and O₂ are taken as no richer than at 1000 K and 1 bar, and all else is at 0 K.", "Only the nearest neighbours are listed, so longer bonds may be left out.", "The remaining notes are on the crystal's structure and ground state.", "r²SCAN binds monovalent Cu in oxides too weakly against divalent Cu and the metal, by about 0.1 eV for each Cu atom in our test against measurement. So it makes Cu₂O unstable against CuO and Cu, though the real one is stable.", "r²SCAN puts Cu's and Ag's filled d levels too high, so such a compound's gap is typically 0.8 to 1.5 eV too narrow, and can close."], "caution": "Some of these results are doubtful; see the notes after them.", "values": {"host_band_gap_eV": 1.77, "stable_charges": [1, 0], "further_charges_may_be_stable": true, "transition_levels": [{"charges": "+1/0", "above_valence_band_eV": null, "below_conduction_band_eV": null}], "formation_energy_with_fermi_level_at_valence_band_top_eV": {"+1": 0.2, "0": null}, "formation_energy_with_fermi_level_in_mid_gap_eV": 1.09, "growth_for_these_energies": {"favours_the_defect": "most", "chemical_potentials_from_elements_at_0_K_eV": {"F": -3.05, "O": -1.54}, "in_equilibrium_with": ["the phases into which the crystal would decompose, in its place", "elemental Cu", "solid CuO from the Materials Project", "solid Nb₂O₅ from the Materials Project", "solid NbO₂F from our own calculations"]}, "unpaired_electrons": {"+1": 0, "0": 1}}, "structure": {"cell": {"a": 7.523, "b": 5.047, "c": 15.314, "beta": 107.35}, "sites": [["Cu", "4e", 0.2409, 0.244, 0.0801], ["Nb", "4e", 0.0164, 0.7448, 0.1645], ["Nb", "4e", 0.2478, 0.7494, 0.4242], ["Nb", "4e", 0.4911, 0.2378, 0.3324], ["O", "4e", 0.0032, 0.0692, 0.0987], ["O", "4e", 0.0849, 0.581, 0.7844], ["O", "4e", 0.1475, 0.0734, 0.4527], ["O", "4e", 0.2349, 0.6025, 0.1549], ["O", "4e", 0.2782, 0.0781, 0.8452], ["O", "4e", 0.3507, 0.6028, 0.5387], ["O", "4e", 0.416, 0.0724, 0.2182], ["O", "4e", 0.4585, 0.5737, 0.8995]], "relaxed_in": "r²SCAN", "starting_structure": "a calculated one from the Materials Project"}, "ground_state": {"method": "r²SCAN", "program": "our DFT code", "energy_above_hull_meV_per_atom": 18, "magnetic_order": "none"}, "notes_on_the_results": {"notes": ["Charges from +1 to −1 were calculated, in a supercell of 96 atoms whose images lie 9.1 Å apart. There, at one mean-value k-point, away from Γ, VASP relaxed twelve defect structures with PBEsol, and then, with r²SCAN, the best at each charge that the defect held. A relaxation stops, often at its first step in the second functional, once it is predicted to gain under 4 meV more in the first or 8 meV in the second, and that gain is counted. One that runs out of steps may have up to 50 meV left. The size correction (after Kumagai and Oba) uses a static permittivity of 28 to 54 by axis. Of three sites it is on the one that is lowest at a charge of +1, by 0.04 and 0.13 eV in PBEsol. Its other charges were started only there, and on another site its levels may differ. Of the eight sites that O has, only three were calculated.", "Aligned by the mean electrostatic potential, HSE06's valence-band top lies 0.70 eV below r²SCAN's, and its conduction-band bottom 0.24 eV above r²SCAN's, whose gap is 0.84 eV with the supercell's settings. Unless it is said below, a deep level stays put while those edges move, so its depth changes by that edge's shift.", "The formation energies and levels are from single points in our DFT code with r²SCAN, at the same k-point, on the structures that VASP relaxed: the perfect cell's and the defect's at charges of +1 and 0, and also as the trapped electron distorts it. The elements' energies are our DFT code's too, as the chemical potentials are. The structures, the spins, the orbitals that decide which states count and the relaxation that follows a capture are VASP's. So are r²SCAN's own gap and band edges above.", "It isn't known whether the defect can turn negative.", "At a charge of +1, it has 2 Nb at 2.10 to 2.20 Å and 1 Cu at 2.32 Å, where O had 2 Nb at 1.91 to 2.04 Å and 1 Cu at 2.08 Å. At a charge of 0 the defect has the localised electron. 40% of its orbital is on one Nb, with 30% in all on three more Nb, up to 4.9 Å away. The first Nb's 6 bonds to O, of 1.88 to 2.13 Å, lengthen by between 0.00 and 0.05 Å.", "These energies put the crystal 18 meV per atom above its competing phases of other formulas, which is within the functional's error, so it is taken as level with them, which narrows the chemical potentials' range or fixes them.", "The following capture's numbers are only for information, and aren't settled, since the energy of one of its two charges isn't. At a charge of 0 the defect can capture a hole from the valence-band top, which frees 1.45 eV. The atoms then move, by 1.0 amu^½ Å in mass-weighted distance, and give 0.24 eV to phonons, so the emission peaks at 1.21 eV. Of that relaxation, 0.13 eV is the correction for the cell's size, mostly for the ions' polarisation beyond it. The motion and its forces are only those within the cell. By the forces that set off that motion, the phonons' mean energy is 76 meV, and so the Huang–Rhys factor is 3.2. That makes the band 0.32 eV wide at half its height in the cold, and 0.33 eV at 300 K. The two states' parabolas cross 1.5 eV up, which is the classical barrier to capture without light. Any error in HSE06's gap passes into these energies.", "At a charge of −1 the extra electrons spread widely from each of the search's usual starting structures that settled in PBEsol, whose conduction band lies too low. A DX centre isn't ruled out.", "At a charge of 0 the electron is loosely trapped. In our tests such ones came out up to 1.1 eV deeper than in HSE06, so that charge's energy and levels aren't settled.", "These numbers aren't settled, and are only for information. With the Fermi level at the valence-band top, the formation energy came out at 1.65 eV at a charge of 0. A localised carrier's energy is from an orbital of the distorted cell without it, and moves with its band edge from r²SCAN to HSE06. Counted from the valence-band top, the runs put the level (+1/0) at 1.45 eV."]}, "run_times": {"this_property": ["Our DFT code, r²SCAN single point (48 atoms, 18 k-points): 26 s on 4 vCPUs (AMD EPYC).", "Our DFT code, HSE06 single point with band energies (48 atoms, 32 k-points, bands at 2 k-points): 9.2 min on 32 vCPUs (AMD EPYC).", "Our DFT code, r²SCAN single point with band energies (48 atoms, 36 k-points, bands at 4 k-points): 18 s on 16 vCPUs (AMD EPYC).", "Our DFT code, r²SCAN DFPT Γ-point phonons, permittivity and Born charges with their ground state (48 atoms, 48 k-points, further k-points of its own for the field's response): 11 min on 16 vCPUs (AMD EPYC).", "pydefect, finite-size charge corrections, 15 runs: 2 to 6 s each on 4 vCPUs, summing to 43 s.", "Our DFT code, r²SCAN single point, 4 runs (96 atoms, 1 k-point): from 51 s (charged cell) to 96 s on 4 vCPUs (Intel Xeon), summing to 4.5 min.", "Our DFT code, r²SCAN single point with band energies (48 atoms, 36 k-points, bands at 12 k-points): 57 s on 4 vCPUs (Intel Xeon).", "Its runs, timed or not, include those on the perfect crystal, and any on an element, but not those behind its hull of competing phases."]}}